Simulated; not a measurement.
{"formula": "Tb2GeB2O8", "space_group": "Pbcn", "property": "lattice thermal conductivity", "of": {"temperature_K": 300}, "method": {"name": "the phonons' Boltzmann equation with three-phonon, four-phonon and isotope scattering, and wave-like tunnelling between branches, on forces from r²SCAN", "program": "Our DFT code, phono3py 4.13 and FourPhonon 1.3, with our own scripts for the force constants", "known_error": "In our test of r²SCAN near 300 K on 44 crystals that are bonded in three dimensions, it lay typically 13% above single crystals' measured values and 50% above polycrystals', and one in ten was off by a factor of 2."}, "notes": ["The conductivity is a mean over directions, for the perfect lattice as it is at 0 K, whether or not that survives to this temperature.", "The force constants were fitted to the forces in 36 randomly displaced supercells, with Born charges found by perturbation theory in our DFT code with r²SCAN.", "The strongest bonds set the cubic forces' share, which says little of a loosely held atom.", "The carriers' medians are weighted by the heat that each mode carries, and that of the free path needn't be the product of the other two. These medians follow whichever modes still carry the heat, so more scattering can raise them.", "Branches are counted from the lowest at each wavevector.", "The phonons' mesh has 81 wavevectors, and a listed mode's share of the heat is that of all its equivalent wavevectors together. The modes nearest Γ also stand for the longer waves that the mesh misses, so their shares, and those of the lowest frequencies, depend on the mesh.", "Tunnelling between branches is in the conductivity, and is left out of the shares of the heat and of the medians.", "The 4f levels of Tb, which scatter phonons and hold heat in a real crystal, are left out.", "Wavevectors q are in the reciprocal axes of the conventional cell.", "Our tests of these vibrations against measurement had no crystal with a partly filled 4f shell in the core.", "The remaining notes are on the crystal's structure and ground state.", "Tb is calculated as trivalent, with its 4f electrons held in the core, so their moment and levels are left out. Its PAW file is pslibrary's, regenerated with an added f projector that was set by agreement with VASP.", "Tb's filled 4f level can really lie above the anions' bands, and narrow the gap greatly.", "The gap in r²SCAN is usually too narrow, unless a real 4f level lies inside it."], "structure": {"cell": {"a": 13.43, "b": 4.39, "c": 9.239}, "sites": [["Tb", "8d", 0.1401, 0.0413, 0.0256], ["Ge", "4c", 0, 0.5734, 0.25], ["B", "8d", 0.2002, 0.4698, 0.2971], ["O", "8d", 0.0043, 0.2034, 0.9033], ["O", "8d", 0.107, 0.3386, 0.2324], ["O", "8d", 0.1921, 0.4622, 0.4522], ["O", "8d", 0.2143, 0.2141, 0.7418]], "relaxed_in": "r²SCAN", "starting_structure": "a measured one from the Crystallography Open Database"}, "values": {"conductivity_W_per_m_K": 6.0, "conductivity_by_axis_W_per_m_K": {"a": 7.0, "b": 6.7, "c": 4.3}, "isotopically_pure_conductivity_W_per_m_K": 6.1, "conductivity_in_100_nm_grains_W_per_m_K": 3.8, "conductivity_by_axis_within_one_100_nm_grain_W_per_m_K": {"a": 3.9, "b": 4.8, "c": 2.8}, "frequency_below_which_heat_is_carried_in_100_nm_grains_cm-1": {"50%": 77, "90%": 330}, "percent_of_heat_by_the_lowest_three_branches_in_100_nm_grains": 39, "lattice_thermal_diffusivity_mm2_per_s": 2.4, "isochoric_heat_capacity_MJ_per_m3_K": 2.53, "heat_carriers": {"median_free_path_nm": 56, "median_speed_km_per_s": 2.7, "median_lifetime_ps": 17, "percent_of_heat_capacity_that_carries_half_the_heat": 0.62}, "frequency_below_which_heat_is_carried_cm-1": {"50%": 59, "90%": 253}, "percent_of_heat_by_frequency_cm-1": {"0 to 50": 38, "50 to 100": 36, "100 to 150": 11, "150 to 200": 3, "200 to 250": 2, "250 to 300": 3, "300 to 350": 1, "350 to 400": 0, "400 to 450": 1, "over 450": 5}, "percent_of_heat_by_branch": {"1": 23, "2": 22, "3": 8, "4": 4, "5": 10, "6": 1, "7 to 156": 31}, "modes_that_carry_the_most_heat": [{"branch": 2, "at": "q = (1/3, 0, 0)", "equivalent_wavevectors": 2, "frequency_cm-1": 31, "speed_km_per_s": 3.6, "lifetime_ps": 86, "percent_of_heat": 6.2}, {"branch": 5, "at": "q = (1/3, 0, 0)", "equivalent_wavevectors": 2, "frequency_cm-1": 60, "speed_km_per_s": 5.4, "lifetime_ps": 37, "percent_of_heat": 5.8}, {"branch": 1, "at": "q = (1/3, 0, 0)", "equivalent_wavevectors": 2, "frequency_cm-1": 27, "speed_km_per_s": 3.1, "lifetime_ps": 75, "percent_of_heat": 4.0}, {"branch": 3, "at": "q = (0, 1/9, 0)", "equivalent_wavevectors": 2, "frequency_cm-1": 52, "speed_km_per_s": 5.6, "lifetime_ps": 25, "percent_of_heat": 3.9}, {"branch": 1, "at": "q = (0, 0, 1/3)", "equivalent_wavevectors": 2, "frequency_cm-1": 38, "speed_km_per_s": 3.0, "lifetime_ps": 44, "percent_of_heat": 3.5}, {"branch": 2, "at": "q = (0, 1/9, 0)", "equivalent_wavevectors": 2, "frequency_cm-1": 30, "speed_km_per_s": 3.2, "lifetime_ps": 62, "percent_of_heat": 3.1}, {"branch": 5, "at": "q = (1/3, 1/9, 0)", "equivalent_wavevectors": 4, "frequency_cm-1": 76, "speed_km_per_s": 4.3, "lifetime_ps": 17, "percent_of_heat": 3.0}, {"branch": 2, "at": "q = (1/3, 1/9, 0)", "equivalent_wavevectors": 4, "frequency_cm-1": 41, "speed_km_per_s": 3.0, "lifetime_ps": 34, "percent_of_heat": 2.9}], "heat_capacity_weighted_anharmonic_linewidth_percent_of_frequency": 1.1, "cubic_forces_at_classical_thermal_displacements_percent_of_harmonic": 12, "four_phonon_percent_of_heat_carrying_phonons_scattering": 4, "tunnelling_percent_of_conductivity": 7}, "ground_state": {"method": "r²SCAN", "program": "our DFT code", "energy_above_hull_meV_per_atom": 0, "magnetic_order_without_4f_moments": "none"}, "notes_on_the_results": {"notes": ["The conductivity would be 4% higher without four-phonon scattering, and 1% lower in the relaxation-time approximation.", "Our own correction for the longest sound waves, which phono3py's mesh samples poorly, gives 18% of the conductivity.", "The grains' walls are taken to scatter every phonon. The conductivity in grains includes 0.41 W/(m K) of tunnelling, which was calculated again with the walls' scattering added to the modes' widths. The values by axis within one grain include tunnelling.", "Tunnelling isn't calculated again for the mean values without four-phonon scattering and with one isotope of each element, but is held at 0.41 W/(m K).", "By the fitted force constants, the lowest optical mode at Γ is 68 cm⁻¹, moving the atoms mostly along c, with 69% of its kinetic energy on Tb, 15% on Ge and 15% on O; and the lowest mode of the waves that double the cell, at q = (1/2, 0, 0), is 40 cm⁻¹, moving the atoms mostly along c, with 64% of its kinetic energy on Tb, 21% on O and 12% on Ge. Under 40 cm⁻¹ the fit can be off by tens of cm⁻¹, and can hide a weak instability. A mode can be low because its atoms are heavy, so these shares needn't show which atom is held most loosely.", "A separate calculation of its harmonic spectrum, by frozen waves, found no imaginary mode at its own wavevectors."]}, "run_times": {"this_property": ["Drawing of randomly displaced supercells: 4 s on 4 vCPUs (AMD EPYC).", "Our DFT code, r²SCAN single point, 40 runs: from 7 s (156 atoms, 2 k-points) to 83 s (260 atoms, 4 k-points) on 16 vCPUs, summing to 20 min.", "Our DFT code, r²SCAN DFPT permittivity and Born charges with their ground state (52 atoms, 16 k-points, 64-point k-mesh for the field's response in a reduced basis): 7.7 min on 16 vCPUs (Intel Xeon).", "phono3py and FourPhonon, phonon Boltzmann transport with three-phonon scattering and randomly sampled four-phonon processes, after a fit of force constants to given forces (52 atoms, 81 three-phonon q-points): 11 min on 16 vCPUs (Intel Xeon).", "Together these used 10 vCPU-hours."]}}